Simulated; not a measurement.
{"formula": "BaSe3", "space_group": "P-42_1m", "property": "electric field gradients and quadrupole couplings", "method": {"name": "r²SCAN+rVV10", "program": "dft", "known_error": "In our tests on 74 crystals, 83 quadrupole couplings of various elements lay typically 10% from the measured ones, and within 25% four times in five, though small ones can be far off."}, "notes": ["The gradients are for atoms at rest. Vzz is the tensor's principal value of largest size. A coupling is the size of eQVzz/h, for the isotope's tabulated quadrupole moment Q (Stone, IAEA, INDC(NDS)-0833, 2021). A site's number counts its element's sites in the structure's order.", "The remaining notes are on the crystal's structure and ground state.", "The gap in r²SCAN+rVV10 is typically 20 to 30% too narrow, by our tests."], "caution": "The crystal's structure or ground state is in some doubt; see the notes after the results.", "structure": {"cell": {"a": 7.298, "c": 4.231}, "sites": [["Ba", "2a", 0, 0, 0], ["Se", "2c", 0, 0.5, 0.171], ["Se", "4e", 0.1916, 0.6916, 0.485]], "relaxed_in": "r²SCAN+rVV10", "starting_structure": "a measured one from the Crystallography Open Database"}, "values": {"sites": {"Ba": {"Vzz_1e21_V_per_m2": -2.08, "asymmetry": 0.0, "Vzz_axis": "along c", "isotope": "137Ba", "quadrupole_coupling_size_MHz": 11.9, "highest_NQR_line_MHz": 5.93}, "Se1": {"Vzz_1e21_V_per_m2": -54.5, "asymmetry": 0.42}, "Se2": {"Vzz_1e21_V_per_m2": 55.7, "asymmetry": 0.13}}}, "ground_state": {"method": "r²SCAN+rVV10", "program": "dft", "energy_above_hull_meV_per_atom": 0, "magnetic_order": "none"}, "notes_on_the_results": {"notes": ["The remaining notes are on the crystal's structure and ground state.", "Learned potentials relaxed some other structures of this formula and put them higher, and DFT didn't calculate them, so one may still be lower."]}, "run_times": {"this_property": ["r²SCAN+rVV10 single point with electric field gradients (8 atoms, 160 k-points): 8 s on 4 vCPUs (AMD EPYC)."]}}